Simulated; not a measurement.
{"formula": "Cs2Li2PuO6", "space_group": "R-3m", "property": "band gap", "method": {"name": "HSE06, without phonons or spin–orbit coupling, but for the values that name the coupling", "program": "dft", "known_error": "In our three tests on gaps that end in an empty f level, HSE06 without spin–orbit coupling lay 0 to 1.1 eV above the measured optical gap."}, "notes": ["HSE06's band edges were sought on its k-mesh, at points where the ground state's bands lie at or near their edges, and where its own levels pointed to a narrower gap. So a place that symmetry doesn't fix is usually taken from those bands, and is only rough.", "The change that spin–orbit coupling makes to the gap is from HSE06 made self-consistent with it.", "Coordinates of k are in the reciprocal axes of the conventional cell.", "The remaining notes are on the crystal's structure and ground state.", "The ground state's two gaps alone don't show whether spin–orbit coupling has inverted the bands."], "values": {"band_gap_eV": 2.5, "gap_type": "direct", "valence_top_at": "near k = (0.34, 0, 0.6)", "conduction_bottom_at": "near k = (0.34, 0, 0.6)", "least_direct_gap_eV": 2.5, "band_gap_with_spin_orbit_eV": 2.06, "least_direct_gap_with_spin_orbit_eV": 2.06}, "structure": {"cell": {"a": 5.979, "c": 18.497}, "sites": [["Cs", "6c", 0, 0, 0.2161], ["Li", "6c", 0, 0, 0.394], ["Pu", "3a", 0, 0, 0], ["O", "18h", 0.1531, 0.8469, 0.0626]], "relaxed_in": "r²SCAN", "starting_structure": "a calculated one from the Alexandria database"}, "ground_state": {"method": "r²SCAN", "program": "dft", "energy_above_hull_meV_per_atom": 107, "band_gap_eV": 0.68, "band_gap_with_spin_orbit_eV": 0.36, "magnetic_order": "none"}, "notes_on_the_results": {"notes": ["The conduction bands are as low at Γ, to within 0.01 eV."]}, "run_times": {"this_property": ["HSE06 single point with band energies (11 atoms, 108 k-points, bands at 3 k-points): 2.1 min on 16 vCPUs (Intel Xeon).", "HSE06+SOC single point with band energies (11 atoms, 108 k-points, bands at 3 k-points): 8.1 min on 16 vCPUs (Intel Xeon).", "Together these used 2.7 vCPU-hours."]}}